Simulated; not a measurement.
{"formula": "K2LiScF6", "space_group": "Fm-3m", "property": "spin–orbit splittings at the band edges", "method": {"name": "r²SCAN with spin–orbit coupling", "program": "dft", "known_error": "In our tests on 11 semiconductors with no atom heavier than tellurium, r²SCAN's split-off energies were typically 5% under the measured ones (in Carrier and Wei, arXiv:cond-mat/0403409), while its gaps are usually too narrow, and its spin splittings have had only one test against measurement (Sakano et al., arXiv:1205.3005)."}, "notes": ["The bands, and so the gap, were made self-consistent with spin–orbit coupling, with no atom moved.", "The crystal has an inversion, which with time reversal keeps every level twofold, so no band's spins are split.", "The remaining notes are on the crystal's structure and ground state.", "The gap of a halide in r²SCAN is typically 25 to 35% too narrow, by our tests."], "structure": {"cell": {"a": 8.115}, "sites": [["K", "8c", 0.25, 0.25, 0.25], ["Li", "4a", 0, 0, 0], ["Sc", "4b", 0.5, 0.5, 0.5], ["F", "24e", 0.2523, 0, 0]], "relaxed_in": "r²SCAN", "starting_structure": "a calculated one from the Materials Project"}, "values": {"r²SCAN_gap_without_the_coupling_eV": 7.67, "r²SCAN_gap_with_the_coupling_eV": 7.65, "valence_top_at": "Γ", "conduction_bottom_at": "Γ", "valence_spin_splitting_meV": 0, "valence_spin_splitting_coefficient_α_eV_Å": 0, "conduction_split_off_energy_eV": 0.024, "conduction_spin_splitting_meV": 0, "conduction_spin_splitting_coefficient_α_eV_Å": 0}, "ground_state": {"method": "r²SCAN", "program": "dft", "energy_above_hull_meV_per_atom": 0, "magnetic_order": "none"}, "notes_on_the_results": {"notes": ["Without the coupling, the valence edge at Γ is a threefold level. With it, the second pair of levels there lies under 1 meV lower than the first, and the third 32 meV lower. The closest fit to one threefold level has a split-off energy of 32 meV. That doesn't count as a value, since without the coupling another level lies only 247 meV beyond it, and may be among those pairs.", "Without the coupling, the conduction edge at Γ is a threefold level. With it, the edge there is fourfold, counting spins, and a twofold level lies 24 meV higher, which is the split-off energy."]}, "run_times": {"this_property": ["r²SCAN+SOC single point with band energies (10 atoms, 4×4×4 k-mesh, with a search for the band edges over many further k-points): 3 s on 16 vCPUs (AMD EPYC)."]}}